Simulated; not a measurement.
{"material": "β-Al₀.₅In₀.₅GaO₃/β-Al₀.₇₅Ga₁.₂₅O₃ on β-Ga₂O₃(001)", "family": "junctions of β-Ga₂O₃'s alloys", "design": {"substrate": "beta-Ga2O3", "face": "001", "first": "beta-Al0.5In0.5GaO3", "second": "beta-Al0.75Ga1.25O3"}, "junction": "β-Al₀.₅In₀.₅GaO₃/β-Al₀.₇₅Ga₁.₂₅O₃ on β-Ga₂O₃(001)", "structure": "β-gallia", "substrate": "β-Ga₂O₃", "face": "(001)", "method": {"program": "dft", "version": "0.2.0 for most permittivities and relaxations of superlattices", "settings": "PAW at 520 eV. Each layer is relaxed in r²SCAN as a strained bulk crystal. Its band edges are those of a dielectric-dependent hybrid, which is PBE0 with its share of exact exchange set once to the inverse of the layer's electronic permittivity in r²SCAN. r²SCAN adds the shifts from a finer k-mesh and from spin–orbit coupling. The potentials at the atoms of an r²SCAN superlattice line up the two layers, whose middles are held while the interfaces relax, and the barriers are the mean of its two interfaces'."}, "check_against_measurements": {"summary": "The barrier for electrons was compared with 10 measured junctions of β-(Al,Ga)₂O₃ on β-Ga₂O₃ (Bhuiyan et al., 2020, 2021 and 2023; Wakabayashi et al., 2018), each a valence offset from photoemission plus measured gaps, with up to 52% Al, which was rounded to eighths. Its mean error was 0.07 eV in a value and 0.12 eV in a change between two junctions, but nine of the ten come from one laboratory and are uncertain by 0.15 to 0.2 eV, and four are on (100), which isn't offered here since its calculated value depends by up to 0.2 eV on where the alloy's cell is cut. The barrier for holes, on which the type of alignment rests, failed its check, and the face's effect, alloys with In or more Al, other substrates and the gaps are unchecked.", "properties": {"barrier for electrons": {"bar": "met", "least_change_taken_as_resolved": "0.2 eV"}}, "failed": {"barrier for holes": "an error in a change of 0.133 eV, against a bar of 0.06 and 0.125 for predicting no change"}}, "warnings": "An alloy is one small ordered cell, the interfaces are undoped, and the atoms don't vibrate. Whether a layer could be grown, or would relax its strain, separate or take another structure, is untested.", "definitions": "The barrier for electrons is the second layer's conduction edge less the first's, and that for holes is the first's valence edge less the second's. Of the four methods, the last is the result, and the only one that the check against measurements speaks of. The substrate only sets the lattice in the plane. Strain is positive under tension, against a lattice that in an alloy is interpolated linearly between calculated ones.", "barriers_from_the_first_layer_into_the_second_eV": {"r²SCAN": {"electrons": 0.579, "holes": 0.123}, "HSE06": {"electrons": 0.606, "holes": 0.15}, "dielectric-dependent hybrid": {"electrons": 0.661, "holes": 0.239}, "that hybrid with spin–orbit coupling": {"electrons": 0.661, "holes": 0.238}}, "calculated_alignment": "straddling (type I)", "layers": [{"material": "β-Al₀.₅In₀.₅GaO₃", "is_an_ordered_model_of_an_alloy": true, "strains_along_the_cell_vectors_in_the_plane_percent": [-2.02, -1.97], "principal_strains_in_the_plane_percent": [-2.02, -1.97], "strain_along_the_growth_percent": 1.73, "mean_bonds_A": {"In–O": 2.13, "Al–O": 1.955, "Ga–O in tetrahedra": 1.841}, "electronic_permittivity_r2scan": 3.63, "share_of_exact_exchange": 0.276, "orbitals_of_the_edges_r2scan": {"valence": {"O 2p": 0.984, "Ga 3d": 0.01}, "conduction": {"O 2s": 0.281, "O 2p": 0.089, "In 5s": 0.232, "In 5p": 0.013, "Al 3s": 0.072, "Ga 4s": 0.302, "Ga 4p": 0.009}}, "gap_eV": {"r²SCAN": 2.763, "HSE06": 3.837, "dielectric-dependent hybrid": 4.813, "that hybrid with spin–orbit coupling": 4.815}, "structure_before_relaxing_A": {"symbols": ["O", "O", "O", "O", "O", "O", "O", "O", "O", "O", "O", "O", "In", "Al", "In", "Al", "Ga", "Ga", "Ga", "Ga"], "cell": [[12.254, 0.0, 0.0], [0.0, 3.039, 0.0], [-1.325409, 0.0, 5.788433]], "positions": [[1.876115, 0.0, 0.636728], [8.003115, 1.5195, 0.636728], [5.737354, 0.0, 1.487627], [11.864354, 1.5195, 1.487627], [9.554854, 0.0, 2.529545], [3.427854, 1.5195, 2.529545], [1.373737, 0.0, 3.258888], [7.500737, 1.5195, 3.258888], [5.191237, 0.0, 4.300806], [-0.935763, 1.5195, 4.300806], [9.052476, 0.0, 5.151705], [2.925476, 1.5195, 5.151705], [7.671462, 0.0, 1.817568], [1.544462, 1.5195, 1.817568], [3.257129, 0.0, 3.970865], [9.384129, 1.5195, 3.970865], [10.879431, 0.0, 1.186629], [4.752431, 1.5195, 1.186629], [0.04916, 0.0, 4.601804], [6.17616, 1.5195, 4.601804]]}, "structure_after_relaxing_A": {"symbols": ["O", "O", "O", "O", "O", "O", "O", "O", "O", "O", "O", "O", "In", "Al", "In", "Al", "Ga", "Ga", "Ga", "Ga"], "cell": [[12.254, 0.0, 0.0], [0.0, 3.039, 0.0], [-1.319117, 0.0, 5.817896]], "positions": [[1.738834, -0.0, 0.640081], [8.173853, 1.5195, 0.595891], [5.606272, -0.0, 1.463696], [11.862342, 1.5195, 1.456907], [9.720097, 0.0, 2.680736], [3.267965, 1.5195, 2.35381], [1.214786, -0.0, 3.13716], [7.666918, 1.5195, 3.464086], [5.328612, 0.0, 4.3542], [-0.927459, 1.5195, 4.360989], [9.19605, 0.0, 5.177815], [2.76103, 1.5195, 5.222005], [7.685194, -0.0, 1.931999], [1.407566, 1.5195, 1.752576], [3.249689, 0.0, 3.885897], [9.527317, 1.5195, 4.06532], [10.880198, -0.0, 1.184404], [4.627253, 1.5195, 1.117411], [0.054685, 0.0, 4.633492], [6.307631, 1.5195, 4.700485]]}}, {"material": "β-Al₀.₇₅Ga₁.₂₅O₃", "is_an_ordered_model_of_an_alloy": true, "strains_along_the_cell_vectors_in_the_plane_percent": [1.39, 1.6], "principal_strains_in_the_plane_percent": [1.39, 1.6], "strain_along_the_growth_percent": -0.91, "mean_bonds_A": {"Al–O": 1.951, "Ga–O": 2.001, "Ga–O in tetrahedra": 1.852}, "electronic_permittivity_r2scan": 3.47, "share_of_exact_exchange": 0.288, "orbitals_of_the_edges_r2scan": {"valence": {"O 2p": 0.985, "Ga 3d": 0.01}, "conduction": {"O 2s": 0.305, "O 2p": 0.051, "Al 3s": 0.136, "Ga 4s": 0.499, "Ga 4p": 0.007}}, "gap_eV": {"r²SCAN": 3.466, "HSE06": 4.593, "dielectric-dependent hybrid": 5.713, "that hybrid with spin–orbit coupling": 5.714}, "structure_before_relaxing_A": {"symbols": ["O", "O", "O", "O", "O", "O", "O", "O", "O", "O", "O", "O", "Al", "Al", "Al", "Ga", "Ga", "Ga", "Ga", "Ga"], "cell": [[12.254, 0.0, 0.0], [0.0, 3.039, 0.0], [-1.366191, 0.0, 5.520521]], "positions": [[1.871629, 0.0, 0.607257], [7.998629, 1.5195, 0.607257], [5.726873, 0.0, 1.418774], [11.853873, 1.5195, 1.418774], [9.537033, 0.0, 2.412468], [3.410033, 1.5195, 2.412468], [1.350777, 0.0, 3.108053], [7.477777, 1.5195, 3.108053], [5.160936, 0.0, 4.101747], [-0.966064, 1.5195, 4.101747], [9.01618, 0.0, 4.913264], [2.88918, 1.5195, 4.913264], [7.658656, 0.0, 1.733444], [1.531656, 1.5195, 1.733444], [3.229153, 0.0, 3.787077], [9.356153, 1.5195, 3.787077], [10.871071, 0.0, 1.131707], [4.744071, 1.5195, 1.131707], [0.016738, 0.0, 4.388814], [6.143738, 1.5195, 4.388814]]}, "structure_after_relaxing_A": {"symbols": ["O", "O", "O", "O", "O", "O", "O", "O", "O", "O", "O", "O", "Al", "Al", "Al", "Ga", "Ga", "Ga", "Ga", "Ga"], "cell": [[12.254, 0.0, 0.0], [0.0, 3.039, 0.0], [-1.423292, 0.0, 5.519195]], "positions": [[1.825313, -0.0, 0.659228], [7.900598, 1.5195, 0.622212], [5.755457, 0.0, 1.426624], [11.926111, 1.5195, 1.457805], [9.458773, -0.0, 2.363012], [3.350921, 1.5195, 2.402538], [1.378149, 0.0, 3.118482], [7.427922, 1.5195, 3.07997], [5.038963, -0.0, 4.065921], [-1.004961, 1.5195, 4.092087], [8.993868, 0.0, 4.934544], [2.890735, 1.5195, 4.872104], [7.610368, -0.0, 1.720552], [1.530767, 1.5195, 1.757327], [3.196679, 0.0, 3.770167], [9.319588, 1.5195, 3.781582], [10.911313, 0.0, 1.178466], [4.745164, 1.5195, 1.137482], [-0.000288, 0.0, 4.392898], [6.051638, 1.5195, 4.358943]]}}], "superlattice": {"thicknesses_A": {"β-Al₀.₅In₀.₅GaO₃": 14.5, "β-Al₀.₇₅Ga₁.₂₅O₃": 13.8}, "atoms_held": [1, 4, 7, 10, 13, 16, 19, 21, 23, 25, 26, 28, 31, 34, 37, 39, 41, 44, 46, 48, 51, 53, 54, 56, 58, 60, 63, 66, 69, 72, 75, 78, 80, 82, 85, 88, 91, 93, 95, 98], "structure_before_relaxing_A": {"symbols": ["O", "O", "O", "O", "O", "O", "O", "O", "O", "O", "O", "O", "O", "O", "O", "O", "O", "O", "O", "O", "O", "O", "O", "O", "O", "O", "O", "O", "O", "O", "In", "In", "In", "Al", "Al", "Al", "In", "In", "Al", "Al", "Ga", "Ga", "Ga", "Ga", "Ga", "Ga", "Ga", "Ga", "Ga", "Ga", "O", "O", "O", "O", "O", "O", "O", "O", "O", "O", "O", "O", "O", "O", "O", "O", "O", "O", "O", "O", "O", "O", "O", "O", "O", "O", "O", "O", "O", "O", "Al", "Al", "Al", "Al", "Al", "Al", "Al", "Ga", "Ga", "Ga", "Ga", "Ga", "Ga", "Ga", "Ga", "Ga", "Ga", "Ga", "Ga", "Ga"], "cell": [[12.254, 0.0, 0.0], [0.0, 3.039, 0.0], [5.397978, 0.0, 28.342728]], "positions": [[1.738834, 0.0, 0.640081], [12.673717, 0.0, 6.457977], [11.3546, 0.0, 12.275873], [8.173853, 1.5195, 0.595891], [6.854736, 1.5195, 6.413787], [5.535619, 1.5195, 12.231683], [5.606272, 0.0, 1.463696], [4.287155, 0.0, 7.281592], [2.968038, 0.0, 13.099488], [11.862342, 1.5195, 1.456907], [10.543225, 1.5195, 7.274803], [9.224108, 1.5195, 13.092699], [9.720097, 0.0, 2.680736], [8.40098, 0.0, 8.498632], [7.081863, 0.0, 14.316528], [3.267965, 1.5195, 2.35381], [1.948848, 1.5195, 8.171706], [12.883731, 1.5195, 13.989602], [1.214786, 0.0, 3.13716], [12.149669, 0.0, 8.955056], [7.666918, 1.5195, 3.464086], [6.347801, 1.5195, 9.281982], [5.328612, 0.0, 4.3542], [4.009495, 0.0, 10.172096], [11.326541, 1.5195, 4.360989], [10.007424, 1.5195, 10.178885], [9.19605, 0.0, 5.177815], [7.876933, 0.0, 10.995711], [2.76103, 1.5195, 5.222005], [13.695913, 1.5195, 11.039901], [7.685194, 0.0, 1.931999], [6.366077, 0.0, 7.749895], [5.04696, 0.0, 13.567791], [1.407566, 1.5195, 1.752576], [12.342449, 1.5195, 7.570472], [11.023332, 1.5195, 13.388368], [3.249689, 0.0, 3.885897], [1.930572, 0.0, 9.703793], [9.527317, 1.5195, 4.06532], [8.2082, 1.5195, 9.883216], [10.880198, 0.0, 1.184404], [9.561081, 0.0, 7.0023], [8.241964, 0.0, 12.820196], [4.627253, 1.5195, 1.117411], [3.308136, 1.5195, 6.935307], [14.243019, 1.5195, 12.753203], [12.308685, 0.0, 4.633492], [10.989568, 0.0, 10.451388], [6.307631, 1.5195, 4.700485], [4.988514, 1.5195, 10.518381], [10.069875, 0.0, 17.963566], [8.646583, 0.0, 23.482761], [3.89116, 1.5195, 17.92655], [14.721868, 1.5195, 23.445745], [14.000019, 0.0, 18.730962], [12.576727, 0.0, 24.250157], [7.916673, 1.5195, 18.762143], [6.493381, 1.5195, 24.281338], [5.449335, 0.0, 19.66735], [16.280043, 0.0, 25.186545], [11.595483, 1.5195, 19.706876], [10.172191, 1.5195, 25.226071], [11.046003, 0.0, 14.903625], [9.622711, 0.0, 20.42282], [8.199419, 0.0, 25.942015], [4.841776, 1.5195, 14.865113], [15.672484, 1.5195, 20.384308], [14.249192, 1.5195, 25.903503], [14.706817, 0.0, 15.851064], [13.283525, 0.0, 21.370259], [11.860233, 0.0, 26.889454], [8.662893, 1.5195, 15.87723], [7.239601, 1.5195, 21.396425], [5.816309, 1.5195, 26.91562], [6.407722, 0.0, 16.719687], [4.98443, 0.0, 22.238882], [15.815138, 0.0, 27.758077], [12.558589, 1.5195, 16.657247], [11.135297, 1.5195, 22.176442], [9.712005, 1.5195, 27.695637], [15.85493, 0.0, 19.02489], [14.431638, 0.0, 24.544085], [9.775329, 1.5195, 19.061665], [8.352037, 1.5195, 24.58086], [12.864533, 0.0, 15.55531], [11.441241, 0.0, 21.074505], [10.017949, 0.0, 26.5937], [6.733442, 1.5195, 15.566725], [5.31015, 1.5195, 21.08592], [16.140858, 1.5195, 26.605115], [6.901875, 0.0, 18.482804], [5.478583, 0.0, 24.001999], [12.989726, 1.5195, 18.44182], [11.566434, 1.5195, 23.961015], [9.667566, 0.0, 16.178041], [8.244274, 0.0, 21.697236], [6.820982, 0.0, 27.216431], [3.465492, 1.5195, 16.144086], [14.2962, 1.5195, 21.663281], [12.872908, 1.5195, 27.182476]]}, "structure_after_relaxing_A": {"symbols": ["O", "O", "O", "O", "O", "O", "O", "O", "O", "O", "O", "O", "O", "O", "O", "O", "O", "O", "O", "O", "O", "O", "O", "O", "O", "O", "O", "O", "O", "O", "In", "In", "In", "Al", "Al", "Al", "In", "In", "Al", "Al", "Ga", "Ga", "Ga", "Ga", "Ga", "Ga", "Ga", "Ga", "Ga", "Ga", "O", "O", "O", "O", "O", "O", "O", "O", "O", "O", "O", "O", "O", "O", "O", "O", "O", "O", "O", "O", "O", "O", "O", "O", "O", "O", "O", "O", "O", "O", "Al", "Al", "Al", "Al", "Al", "Al", "Al", "Ga", "Ga", "Ga", "Ga", "Ga", "Ga", "Ga", "Ga", "Ga", "Ga", "Ga", "Ga", "Ga"], "cell": [[12.254, 0.0, 0.0], [0.0, 3.039, 0.0], [5.397978, 0.0, 28.342728]], "positions": [[1.790592, 0.0, 0.694202], [12.673717, 0.0, 6.457977], [11.40353, 0.0, 12.29967], [8.057671, 1.5195, 0.514743], [6.854736, 1.5195, 6.413787], [5.535631, 1.5195, 12.203732], [5.566829, 0.0, 1.518159], [4.287155, 0.0, 7.281592], [2.902282, 0.0, 12.978329], [11.900418, 1.5195, 1.471826], [10.543225, 1.5195, 7.274803], [9.279129, 1.5195, 13.130307], [9.69969, 0.0, 2.678609], [8.40098, 0.0, 8.498632], [7.022825, 0.0, 14.200664], [3.282787, 1.5195, 2.35686], [1.948848, 1.5195, 8.171706], [12.899984, 1.5195, 14.136061], [1.22754, 0.0, 3.155806], [12.149669, 0.0, 8.955056], [7.659258, 1.5195, 3.443892], [6.347801, 1.5195, 9.281982], [5.329517, 0.0, 4.386966], [4.009495, 0.0, 10.172096], [11.320597, 1.5195, 4.342476], [10.007424, 1.5195, 10.178885], [9.19605, 0.0, 5.177815], [7.89788, 0.0, 10.994626], [2.76103, 1.5195, 5.222005], [13.625649, 1.5195, 11.027954], [7.666748, 0.0, 1.880042], [6.366077, 0.0, 7.749895], [4.950028, 0.0, 13.496693], [1.439703, 1.5195, 1.808709], [12.342449, 1.5195, 7.570472], [11.100312, 1.5195, 13.424277], [3.277749, 0.0, 3.890944], [1.930572, 0.0, 9.703793], [9.505119, 1.5195, 4.068826], [8.2082, 1.5195, 9.883216], [10.908245, 0.0, 1.258214], [9.561081, 0.0, 7.0023], [8.284657, 0.0, 12.799442], [4.630314, 1.5195, 1.082217], [3.308136, 1.5195, 6.935307], [14.145551, 1.5195, 12.768464], [12.308685, 0.0, 4.633492], [11.006534, 0.0, 10.461405], [6.307631, 1.5195, 4.700485], [4.978956, 1.5195, 10.504098], [10.087304, 0.0, 17.96866], [8.646583, 0.0, 23.482761], [3.861481, 1.5195, 17.929636], [14.721868, 1.5195, 23.445745], [14.000019, 0.0, 18.730962], [12.575804, 0.0, 24.270846], [7.916673, 1.5195, 18.762143], [6.490113, 1.5195, 24.270924], [5.449335, 0.0, 19.66735], [16.285494, 0.0, 25.203604], [11.595483, 1.5195, 19.706876], [10.166152, 1.5195, 25.216713], [10.988713, 0.0, 14.824538], [9.622711, 0.0, 20.42282], [8.181736, 0.0, 25.933979], [4.821197, 1.5195, 15.014689], [15.672484, 1.5195, 20.384308], [14.257714, 1.5195, 25.896978], [14.645989, 0.0, 15.777189], [13.283525, 0.0, 21.370259], [11.829225, 0.0, 26.916377], [8.715039, 1.5195, 15.905364], [7.239601, 1.5195, 21.396425], [5.82457, 1.5195, 26.916507], [6.453151, 0.0, 16.724645], [4.98443, 0.0, 22.238882], [15.837624, 0.0, 27.808214], [12.524752, 1.5195, 16.627465], [11.135297, 1.5195, 22.176442], [9.668174, 1.5195, 27.651526], [15.85493, 0.0, 19.02489], [14.450877, 0.0, 24.547443], [9.775329, 1.5195, 19.061665], [8.334284, 1.5195, 24.575662], [12.783943, 0.0, 15.488633], [11.441241, 0.0, 21.074505], [9.994772, 0.0, 26.556246], [6.823078, 1.5195, 15.585622], [5.31015, 1.5195, 21.08592], [16.145941, 1.5195, 26.653409], [6.909349, 0.0, 18.487042], [5.478583, 0.0, 24.001999], [12.975021, 1.5195, 18.421983], [11.566434, 1.5195, 23.961015], [9.695408, 0.0, 16.173567], [8.244274, 0.0, 21.697236], [6.815675, 0.0, 27.24342], [3.369051, 1.5195, 16.176669], [14.2962, 1.5195, 21.663281], [12.865083, 1.5195, 27.135458]]}}, "run_times": ["r²SCAN relaxation of a strained layer in the DFT code, 2 runs (20 atoms): 42 to 44 s each on 16 vCPUs (AMD EPYC, Intel Xeon).", "r²SCAN bands and permittivity of a strained layer in the DFT code, 2 runs (20 atoms): 68 to 69 s each on 16 vCPUs (AMD EPYC).", "r²SCAN, HSE06, dielectric-dependent hybrid and spin–orbit levels of a strained layer in the DFT code, 2 runs (20 atoms): 65 s each on 16 vCPUs (AMD EPYC).", "r²SCAN relaxation of the superlattice (100 atoms): 117 s on 16 vCPUs (AMD EPYC)."]}